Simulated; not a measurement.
{"formula": "La2NiRh2", "space_group": "Cmce", "property": "surface energy and work function", "of": {"face": "(0 0 1)", "terminations": ["Ni, with La at 0.76 Å beneath it as cut", "La, with 2 Rh at 1.14 Å beneath it as cut"]}, "method": {"name": "r²SCAN on a slab", "program": "dft", "known_error": "In our r²SCAN tests, work functions were 0.2 eV too low on average and up to 0.7 (37 faces of 16 crystals), and five elements' mean surface energies within 21% of measurement; compounds' are untested."}, "notes": ["The slab has no spin, so any moment that Ni would take up at the face is left out.", "The surface stress is rough: in our test on one face of a metal, it went from 0.8 to 1.9 N/m with the mesh and the thickness.", "The cut breaks 14.7 La–Ni (3.31 to 3.39 Å), 14.7 La–Rh (3.08 Å), 11.0 La–La (3.36 to 3.68 Å) and 7.4 Ni–Rh (2.55 Å) bonds per nm², for the two new faces together.", "The slab's two sides differ, so its energy and stress are their means, and any pair of numbers is in the order of the terminations.", "The slab is bare and stoichiometric. A learned potential (PET-OMat) chose its cut and starting positions, from which r²SCAN relaxed it, with its middle held. A reconstruction may have been missed, and no other thickness was tried."], "structure": {"cell": {"a": 5.764, "b": 9.436, "c": 7.588}, "sites": [["La", "8f", 0, 0.159, 0.4], ["Ni", "4a", 0, 0, 0], ["Rh", "8e", 0.25, 0.4023, 0.25]], "relaxed_in": "r²SCAN", "starting_structure": "a calculated one, made by putting other elements into a structure from the Materials Project or the Crystallography Open Database and relaxing it with the learned potential PET-OMat", "slab": {"atoms": 20, "thickness_A": 15.2, "surface_cell": {"a": 5.53, "b": 5.53, "gamma": 117.2}}}, "values": {"mean_surface_energy_J_per_m2": 1.3, "work_function_eV": [2.89, 2.17], "mean_tensile_surface_stress_averaged_over_directions_N_per_m": 1.6, "outer_atoms_move_out_from_slab_middle_A": [{"Ni": -0.7}, {"La": -0.08}]}, "ground_state": {"method": "r²SCAN", "program": "dft", "energy_above_hull_meV_per_atom": 53, "magnetic_order": "none"}, "notes_on_the_results": {"notes": ["Relaxing forms new La–Ni bonds of 2.57 Å in place of severed ones.", "Another cut of this face gives 1.27 J/m², as the mean of its two sides.", "Another cut of this face gives 1.23 J/m²."]}, "run_times": {"this_property": ["The learned potential PET-OMat, first guess at the structure, which DFT may not use (10 atoms): 14 s on 4 vCPUs (AMD EPYC).", "The learned potential PET-OMat, screening and relaxations of candidate slabs, 4 runs (at most 112 atoms): from 42 s (1 face) to 3.5 min (13 faces) on 16 vCPUs (AMD EPYC), summing to 6.0 min.", "r²SCAN relaxation in a fixed cell, 6 runs (cell with vacuum): from 44 s (30 atoms, 35 k-points, 6 steps) to 8.2 min (60 atoms, 21 k-points, 10 steps) on 16 vCPUs, summing to 21 min.", "r²SCAN single point, 12 runs: from 19 s (10 atoms, 900 k-points) to 4.8 min (60 atoms, 40 k-points, cell with vacuum) on 16 vCPUs, summing to 21 min.", "Together these used 13 vCPU-hours.", "These runs were for 6 cuts of its faces together."]}}